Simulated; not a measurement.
{"formula": "ZrAl2", "space_group": "P6_3/mmc", "property": "relaxed structure and ground state", "method": {"name": "vdW-DF3-opt2", "program": "VASP 6.6.1", "in_general": "The crystal is relaxed with density functional theory in VASP, a plane-wave PAW code, using vdW-DF3-opt2, a nonlocal van der Waals functional, with spin. DFT starts from a learned potential's guess (PET-MAD or PET-OMat) where that lies near the starting structure, and from the starting structure too where the guess goes far. A few collinear magnetic orders are tried wherever a moment survives, and the relaxation keeps the starting symmetry unless such an order lowers it. All this is at 0 K, for perfectly ordered crystals, without zero-point energy, spin–orbit coupling or a Hubbard U. VASP gives the energies, forces and stresses, and our own optimiser moves the atoms and the cell, with the stress corrected for the finite cutoff."}, "values": {"volume_Å3_per_atom": 17.49, "density_g_per_cm3": 4.6, "formation_energy_eV_per_atom": -0.546, "band_gap_eV": 0.0, "magnetic_order": "none"}, "structure": {"cell": {"a": 5.269, "c": 8.728}, "sites": [["Zr", "4f", "1/3", "2/3", 0.0648], ["Al", "2a", 0, 0, 0], ["Al", "6h", 0.8291, 0.6582, 0.25]], "relaxed_in": "vdW-DF3-opt2", "starting_structure": "a calculated one from the Materials Project", "before_relaxation": {"space_group": "P6_3/mmc", "cell": {"a": 5.276, "c": 8.739}, "sites": [["Zr", "4f", "1/3", "2/3", 0.0651], ["Al", "2a", 0, 0, 0], ["Al", "6h", 0.8293, 0.6586, 0.25]]}}, "notes_on_the_results": {"notes": ["Relaxed ZrAl₂: space group P6_3/mmc, 12 atoms in the primitive cell, 17.49 Å³ per atom, 4.60 g/cm³", "Neighbours: Zr has 12 Al (9 at 3.09 and 3 at 3.12 Å) and 4 Zr (1 at 3.23 and 3 at 3.25 Å). Al1 has 6 Al at 2.68 Å and 6 Zr at 3.09 Å [icosahedron]. Al2 has 6 Al (2 at 2.57, 2 at 2.68 and 2 at 2.70 Å) and 6 Zr (4 at 3.09 and 2 at 3.12 Å) [icosahedron].", "Formation energy: −0.546 eV per atom, from hcp Zr (space group P6_3/mmc) and fcc Al (space group Fm-3m).", "Magnetism: no moments. No lower state came from starting with parallel spins.", "Band gap (vdW-DF3-opt2): none, so it is a metal. The density of states at the Fermi level, averaged over about 0.1 eV, is 0.34 per eV per atom."]}, "run_times": {"this_calculation": ["VASP, vdW-DF3-opt2 single point, 4 runs (12 atoms): from 37 s (144 k-points, light settings) to 65 s (320 k-points) on 16 vCPUs, summing to 3.5 min.", "The learned potential PET-OMat, finite-difference Hessian to precondition DFT's relaxation, 2 runs (12 atoms): 10 to 11 s each on 4 vCPUs (AMD EPYC).", "VASP, vdW-DF3-opt2 relaxation, 2 runs (12 atoms): 2.8 min (320 k-points, 3 steps) and 3.1 min (144 k-points, 4 steps) on 16 vCPUs.", "VASP, vdW-DF3-opt2 single point with band energies (12 atoms, 320 k-points, bands at 64 k-points): 1.9 min on 16 vCPUs (Intel Xeon).", "Together these used 3.1 vCPU-hours."]}}